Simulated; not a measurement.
{"material": "amorphous SiO₂/largely crystalline HfO₂ with an oxide layer of 75% Tc and 25% Be", "family": "dipole layers between amorphous silica and largely crystalline hafnia", "design": {"dopant": "Be", "codopant": "Tc", "share": 75}, "added_cations_1e14_per_cm2": {"Be": 1.81, "Tc": 5.44}, "method": "Learned potentials made this structure. NEP89 quenched the two films, and PET-MAD relaxed them, and then, with every mass set to 25 u, melted the middle of the stack at 5000 K, held it at 3200 K for 4.5 ps, cooled it to 1400 K in 9 ps and then to 100 K, and relaxed it. r²SCAN at 500 eV (PAW, Γ point, dipole correction) then relaxed it for up to 12 steps, towards 0.12 eV/Å. Atoms tagged 0 stayed where the potentials put them, and those tagged 2 moved as one body. The undoped stacks' and crystalline oxides' values were calculated beforehand in the DFT code, with the same PAW files. A threshold shift is the vacuum step of a blank, which is the same stack with a layer of HfO₂, less this stack's. In trials with Tc alone, no chain of bonds joined the silica to the hafnia in 8 of 11 cells. The shift of such a cell is that of two separate faces with the oxide between them, and not of a bonded gate stack.", "check_against_measurements": "This method missed its check: for six elements, differences between mean shifts were 0.32 V off, where 0.25 was allowed and predicting no change gives 0.44. That supports a large change's direction, and not its size. The other quantities are unchecked. No measured shift was compared for Be. No measured shift was compared for Tc.", "limits": "There is no silicon channel, gate metal or fixed charge, and the layer was put at the interface by hand. The potentials have no explicit long-range electrostatics. PET-MAD's energies favour large dipoles more than r²SCAN's do, so it probably exaggerates differences between layers. The slab's free faces can set its gap. The melt's height is fixed by an assumed volume for each oxide, which the added thickness mostly repeats.", "note": "This is one small glass. Its step scatters from glass to glass by 0.6 to 1.2 V, depending on the layer, so only the mean of many is a prediction. A state's shares are as the DFT code divides it among the atoms, and another division would give other shares.", "zero_of_the_shifts": "The blank only adds HfO₂ to HfO₂, which should shift nothing, yet its vacuum step lies 0.26 ± 0.05 V from that of the stack with no layer, for an unknown cause. So the zero of these shifts is unsure by about that much, and those from the blank were mostly more negative than the measured ones.", "r2SCAN": {"vacuum_step_hafnia_less_silica_eV": -0.715, "slab_gap_eV": 1.669, "highest_filled_state_shares": {"Si": 0.0, "O": 0.95, "Hf": 0.05, "Be": 0.0, "Tc": 0.0}, "lowest_empty_state_shares": {"Si": 0.01, "O": 0.5, "Hf": 0.0, "Be": 0.01, "Tc": 0.49}, "threshold_shift_V": -1.217, "largest_force_left_eV_per_angstrom": 1.808, "dopants": {"Be": {"effective_coordination_number": 3.62, "oxygen_bond_angstrom": 1.647, "share_of_its_oxygens_on_Si": 0.0, "share_of_its_oxygens_on_Hf": 0.62}, "Tc": {"effective_coordination_number": 3.87, "oxygen_bond_angstrom": 1.713, "share_of_its_oxygens_on_Si": 0.08, "share_of_its_oxygens_on_Hf": 0.33}}, "Si_O_Si_bridges": 46, "oxygens_on_one_Si": 4, "O_O_bonds": 0}, "structure_from_the_learned_potentials": {"cell_angstrom": [10.5, 10.5, 31.0], "elements": "Si O O O O Si Si O O O Si O Si O O Si Si O Si Si O O O O O O O Si O O Si O O O O O O O Si O Si Si O O Si O Si O O O O Si O O O O Si O O O Si O O Si O O Si O O Si Si Si O Hf Hf O O O O O O O O Hf O Hf O O O O O Hf O Hf O Hf O O O O O Hf Hf O O Hf Hf O O O O O Hf Hf O O O O Hf Hf O O O O Hf Hf O O O O Hf Hf O O Hf Hf O Hf Hf O O O Hf O O O O O O Be O O O Tc Tc Tc Tc O O O O O O O O O O Tc O Be O O O Tc O", "tags": "0000010110110111001010101011001011000011011001010110110111100001101001002212221211111122212121211221211122121112221111221221121112222221122122111111111111111111111111111111111", "positions_angstrom": [[2.89, 8.423, 5.681], [7.888, 6.806, 6.029], [8.286, 2.009, 7.008], [9.665, 8.575, 5.533], [4.387, 8.602, 5.106], [8.755, 0.973, 13.124], [6.776, 9.222, 8.563], [4.261, 3.463, 9.642], [0.051, 4.546, 12.416], [8.072, 8.752, 7.699], [0.962, 10.342, 12.242], [0.276, 5.64, 10.083], [1.938, 3.24, 6.748], [7.264, 0.018, 9.355], [5.995, 5.048, 13.488], [9.19, 5.576, 9.826], [1.843, 8.073, 8.222], [3.144, 2.26, 6.269], [7.984, 7.418, 12.064], [1.388, 6.0, 6.223], [6.207, 2.043, 10.465], [4.971, 0.527, 5.516], [1.573, 8.862, 12.368], [1.742, 9.541, 5.324], [8.584, 4.312, 10.686], [8.966, 5.626, 8.218], [8.562, 6.874, 10.696], [9.52, 3.461, 11.756], [0.643, 9.047, 7.681], [0.4, 2.81, 6.444], [0.579, 1.338, 9.918], [2.182, 4.626, 5.985], [3.971, 8.041, 11.398], [10.355, 2.453, 10.822], [7.006, 9.18, 5.271], [5.868, 2.868, 5.96], [1.496, 6.551, 7.754], [10.315, 5.756, 5.926], [2.37, 7.878, 11.364], [6.082, 8.194, 9.626], [8.16, 8.385, 6.104], [6.767, 0.579, 10.787], [8.04, 0.477, 11.743], [10.125, 0.452, 6.053], [8.85, 5.644, 6.594], [2.186, 1.629, 9.898], [0.329, 9.528, 6.143], [1.996, 8.147, 9.809], [4.987, 1.571, 8.02], [10.236, 0.267, 13.189], [1.967, 6.429, 11.914], [9.874, 1.693, 7.025], [0.461, 10.442, 10.706], [5.591, 10.1, 11.357], [2.157, 7.042, 5.246], [6.429, 7.675, 12.102], [5.45, 8.508, 11.092], [2.195, 4.05, 10.95], [8.75, 7.938, 13.304], [5.635, 9.435, 7.436], [4.702, 1.822, 6.427], [6.578, 3.609, 8.322], [3.113, 8.473, 7.298], [1.148, 5.17, 11.383], [8.826, 2.603, 12.936], [1.97, 3.516, 8.333], [2.691, 3.167, 9.721], [10.328, 1.296, 8.51], [8.047, 4.34, 6.13], [5.539, 2.657, 9.12], [7.188, 3.207, 6.852], [5.518, 9.542, 5.822], [3.505, 2.04, 24.066], [0.004, 0.57, 25.46], [7.934, 8.983, 15.034], [7.001, 2.039, 24.071], [5.25, 4.527, 25.836], [5.256, 6.968, 25.887], [3.644, 9.637, 14.366], [5.257, 9.776, 25.833], [4.916, 5.918, 21.477], [3.956, 9.042, 20.062], [8.701, 8.623, 22.235], [3.354, 9.926, 21.687], [0.23, 3.006, 20.47], [3.353, 4.653, 21.778], [0.002, 4.568, 23.879], [10.499, 7.291, 24.074], [0.01, 9.819, 23.875], [6.979, 1.034, 20.345], [1.757, 9.774, 25.83], [5.296, 7.544, 20.3], [3.502, 4.568, 23.881], [0.097, 4.605, 21.773], [0.003, 2.042, 24.073], [6.999, 4.85, 21.769], [7.128, 4.944, 17.828], [3.503, 7.289, 24.077], [8.751, 4.527, 25.835], [8.704, 3.388, 22.199], [7.007, 7.287, 24.068], [5.308, 2.287, 20.594], [8.821, 7.281, 20.673], [5.094, 2.182, 18.497], [1.757, 1.715, 25.883], [3.506, 0.569, 25.458], [8.714, 2.152, 20.506], [8.749, 6.972, 25.894], [5.433, 8.597, 22.14], [4.996, 0.693, 21.784], [7.06, 6.354, 20.366], [3.509, 9.814, 23.876], [7.003, 5.821, 25.463], [8.751, 3.157, 24.362], [6.078, 8.824, 15.153], [3.827, 6.566, 19.051], [6.62, 2.635, 16.167], [1.725, 3.288, 22.348], [7.002, 0.572, 25.462], [8.752, 8.407, 24.359], [3.339, 3.023, 20.518], [1.75, 4.524, 25.835], [8.757, 9.78, 25.827], [6.081, 7.474, 18.042], [8.736, 9.648, 18.623], [1.752, 8.405, 24.359], [7.292, 8.896, 20.06], [1.693, 8.821, 22.228], [10.041, 5.477, 19.812], [5.251, 1.72, 25.889], [5.252, 3.159, 24.361], [5.256, 8.405, 24.36], [1.747, 6.966, 25.889], [7.004, 9.817, 23.878], [10.498, 5.82, 25.465], [7.014, 10.076, 21.766], [8.891, 0.659, 21.961], [1.754, 3.157, 24.359], [3.5, 5.819, 25.466], [8.937, 9.287, 16.69], [8.751, 1.72, 25.888], [7.004, 4.565, 23.88], [0.068, 10.006, 21.587], [8.907, 5.864, 22.066], [9.768, 5.235, 17.106], [4.195, 7.087, 14.274], [4.708, 1.679, 13.684], [9.671, 0.63, 19.482], [2.175, 6.032, 16.836], [1.772, 2.36, 20.997], [7.178, 0.387, 17.775], [2.209, 0.844, 12.628], [3.322, 4.404, 13.873], [3.334, 0.814, 14.091], [5.952, 1.461, 17.149], [2.898, 7.269, 17.705], [7.435, 6.549, 17.506], [8.723, 7.331, 18.463], [2.484, 1.525, 15.34], [6.992, 3.512, 20.302], [9.02, 3.027, 18.457], [4.928, 5.039, 16.055], [1.245, 3.724, 18.069], [4.83, 0.582, 16.245], [1.737, 5.71, 21.505], [7.968, 0.38, 14.362], [10.107, 8.748, 20.055], [10.216, 4.287, 18.433], [1.654, 8.227, 18.29], [4.591, 8.408, 15.116], [3.871, 8.217, 16.609], [7.702, 6.824, 15.824], [5.32, 3.495, 22.255], [4.605, 5.367, 14.42], [1.767, 0.732, 21.235]]}, "structure_after_r2SCAN": {"cell_angstrom": [10.5, 10.5, 31.0], "elements": "Si O O O O Si Si O O O Si O Si O O Si Si O Si Si O O O O O O O Si O O Si O O O O O O O Si O Si Si O O Si O Si O O O O Si O O O O Si O O O Si O O Si O O Si O O Si Si Si O Hf Hf O O O O O O O O Hf O Hf O O O O O Hf O Hf O Hf O O O O O Hf Hf O O Hf Hf O O O O O Hf Hf O O O O Hf Hf O O O O Hf Hf O O O O Hf Hf O O Hf Hf O Hf Hf O O O Hf O O O O O O Be O O O Tc Tc Tc Tc O O O O O O O O O O Tc O Be O O O Tc O", "tags": "0000010110110111001010101011001011000011011001010110110111100001101001002212221211111122212121211221211122121112221111221221121112222221122122111111111111111111111111111111111", "positions_angstrom": [[2.89, 8.423, 5.681], [7.888, 6.806, 6.029], [8.286, 2.009, 7.008], [9.665, 8.575, 5.533], [4.387, 8.602, 5.106], [8.794, 0.953, 13.101], [6.776, 9.222, 8.563], [4.272, 3.488, 9.623], [0.07, 4.506, 12.383], [8.072, 8.752, 7.699], [1.02, 10.267, 12.199], [0.264, 5.655, 10.068], [1.938, 3.24, 6.748], [7.265, 0.027, 9.346], [7.359, 5.564, 12.986], [9.159, 5.578, 9.844], [1.843, 8.073, 8.222], [3.144, 2.26, 6.269], [7.908, 7.109, 12.239], [1.388, 6.0, 6.223], [6.229, 2.079, 10.46], [4.971, 0.527, 5.516], [1.546, 8.762, 12.338], [1.742, 9.541, 5.324], [8.65, 4.208, 10.6], [8.966, 5.626, 8.218], [8.485, 6.762, 10.748], [9.54, 3.418, 11.729], [0.643, 9.047, 7.681], [0.4, 2.81, 6.444], [0.617, 1.31, 9.902], [2.182, 4.626, 5.985], [4.02, 8.007, 11.476], [10.41, 2.366, 10.873], [7.006, 9.18, 5.271], [5.868, 2.868, 5.96], [1.496, 6.551, 7.754], [10.315, 5.756, 5.926], [2.424, 7.825, 11.353], [6.033, 8.208, 9.594], [8.16, 8.385, 6.104], [6.746, 0.591, 10.773], [7.979, 0.48, 11.774], [10.125, 0.452, 6.053], [8.85, 5.644, 6.594], [2.224, 1.622, 9.876], [0.329, 9.528, 6.143], [2.08, 8.108, 9.797], [4.987, 1.571, 8.02], [10.31, 0.308, 13.096], [2.029, 6.366, 11.89], [9.874, 1.693, 7.025], [0.573, 10.39, 10.65], [5.484, 10.178, 11.246], [2.157, 7.042, 5.246], [6.532, 7.914, 12.086], [5.475, 8.558, 11.082], [2.192, 4.038, 10.926], [8.844, 7.894, 13.25], [5.635, 9.435, 7.436], [4.702, 1.822, 6.427], [6.578, 3.609, 8.322], [3.113, 8.473, 7.298], [1.136, 5.161, 11.344], [8.833, 2.584, 12.919], [1.97, 3.516, 8.333], [2.709, 3.162, 9.707], [10.328, 1.296, 8.51], [8.047, 4.34, 6.13], [5.545, 2.659, 9.119], [7.188, 3.207, 6.852], [5.518, 9.542, 5.822], [4.006, 1.671, 23.975], [0.505, 0.2, 25.368], [8.305, 8.89, 14.961], [7.502, 1.67, 23.979], [5.751, 4.158, 25.744], [5.757, 6.599, 25.795], [3.991, 9.411, 14.253], [5.758, 9.407, 25.741], [5.392, 5.552, 21.365], [4.375, 8.608, 19.993], [9.212, 8.273, 22.156], [3.847, 9.56, 21.601], [0.719, 2.665, 20.376], [3.857, 4.26, 21.69], [0.503, 4.198, 23.787], [11.0, 6.922, 23.982], [0.511, 9.449, 23.783], [7.467, 0.684, 20.209], [2.258, 9.404, 25.738], [5.785, 7.191, 20.236], [4.003, 4.199, 23.789], [0.606, 4.266, 21.679], [0.504, 1.673, 23.981], [7.53, 4.48, 21.668], [7.614, 4.705, 17.634], [4.004, 6.919, 23.985], [9.252, 4.158, 25.743], [9.185, 3.045, 22.089], [7.508, 6.918, 23.976], [5.803, 1.938, 20.472], [9.309, 6.972, 20.563], [5.609, 1.936, 18.342], [2.258, 1.346, 25.791], [4.007, 0.2, 25.366], [9.212, 1.844, 20.322], [9.25, 6.602, 25.802], [5.927, 8.239, 22.049], [5.492, 0.321, 21.648], [7.564, 6.009, 20.283], [4.01, 9.444, 23.784], [7.504, 5.452, 25.372], [9.252, 2.788, 24.27], [6.458, 8.677, 15.213], [4.367, 6.152, 18.837], [7.314, 2.389, 16.156], [2.225, 2.912, 22.252], [7.503, 0.202, 25.37], [9.254, 8.038, 24.267], [3.832, 2.624, 20.421], [2.252, 4.154, 25.743], [9.258, 9.411, 25.735], [6.537, 7.235, 17.968], [9.139, 9.403, 18.503], [2.253, 8.035, 24.267], [7.739, 8.542, 20.002], [2.204, 8.431, 22.148], [10.609, 5.218, 19.716], [5.752, 1.351, 25.797], [5.753, 2.79, 24.27], [5.757, 8.036, 24.268], [2.248, 6.596, 25.797], [7.504, 9.448, 23.786], [10.999, 5.45, 25.373], [7.509, 9.744, 21.661], [9.423, 0.31, 21.744], [2.255, 2.788, 24.267], [4.001, 5.45, 25.374], [9.406, 9.076, 16.584], [9.252, 1.351, 25.797], [7.505, 4.196, 23.788], [0.584, 9.611, 21.598], [9.427, 5.533, 21.945], [10.413, 5.042, 16.965], [4.914, 6.878, 14.12], [4.873, 1.512, 13.44], [10.023, 0.478, 19.058], [2.939, 5.499, 16.507], [2.243, 1.992, 20.906], [7.418, -0.031, 17.572], [2.372, 0.646, 12.627], [4.731, 4.384, 12.979], [3.599, 0.585, 13.99], [6.401, 1.233, 16.952], [3.387, 6.771, 17.508], [7.888, 6.332, 17.4], [9.208, 7.045, 18.342], [2.803, 1.282, 15.278], [7.48, 3.182, 20.172], [9.498, 2.902, 18.342], [5.953, 4.71, 15.386], [1.801, 3.467, 18.034], [5.217, 0.589, 15.929], [2.258, 5.349, 21.449], [8.147, 0.332, 14.404], [10.526, 8.553, 19.957], [10.764, 4.078, 18.3], [2.004, 7.488, 18.119], [5.006, 8.319, 15.13], [4.246, 7.92, 16.494], [8.152, 6.674, 15.737], [5.832, 3.12, 22.145], [5.741, 5.383, 13.872], [2.234, 0.359, 21.16]]}, "run_times": ["melt and quench of 2 cells with the learned potential PET-MAD, 64 runs (175 atoms): 2,237 to 7,540 s each on 4 vCPUs (AMD EPYC, Intel Xeon).", "r²SCAN relaxation, 126 runs (175 atoms): 213 to 1,659 s each on 16 vCPUs (AMD EPYC, Intel Xeon).", "HSE06 single point, 3 runs (175 atoms): 982 to 1,616 s each on 16 vCPUs (AMD EPYC, Intel Xeon)."]}